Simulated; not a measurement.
{"series": "S replaced by O (3/4 for each (1×1) cell), on bare (0001) faces of the class: layered", "what_changes": "the material, and with it the slab's cell and thickness", "about": "These values are gathered from the members' own records, and the series may have further members that aren't given here. A pair of members is compared in the methods that have both. The methods disagree on it if two put it in opposite orders, each by more than any stated margin, and it's otherwise too close to tell if one is within that margin. Signs are counted likewise. A percentage is null where the mean size is within the margin. Agreement between methods doesn't show that they're right.", "quantities": [{"quantity": "the mean energy of S(surface) + H₂O(g) → O(surface) + H₂S(g), in eV", "methods_and_checks": ["r²SCAN+rVV10, on the lowest structures that a search on learned potentials and DFT's relaxations found. A mean or a change counts from the starting surface. RPBE, rev-vdW-DF2 and HSE06 are single points on the r²SCAN+rVV10 structures and lattice, and of those only rev-vdW-DF2 has dispersion. The cell keeps the untreated lattice, so a modified layer can be strained. Energies have no zero-point, thermal or spin–orbit terms, and none is a barrier. These values haven't been checked against measurements."], "members": [{"member": "a monolayer of MoS₂, at 8.6 per nm²", "note": "The added atoms lie on the surface, and break none of its back bonds.", "r²SCAN+rVV10": 1.34, "RPBE": 1.1, "rev-vdW-DF2": 1.3, "HSE06": 1.6}, {"member": "a monolayer of WS₂, at 8.6 per nm²", "note": "The added atoms lie on the surface, and break none of its back bonds.", "r²SCAN+rVV10": 1.22, "RPBE": 0.98, "rev-vdW-DF2": 1.17, "HSE06": 1.43}], "agreement": {"margin": 0.03, "all methods": {"on_each_member's_sign": {"agree": 2, "disagree": 0}, "on_each_pair's_order": {"agree": 1, "disagree": 0}}, "RPBE against r²SCAN+rVV10": {"on_each_member's_sign": {"agree": 2, "disagree": 0}, "on_each_pair's_order": {"agree": 1, "disagree": 0}, "mean_difference": -0.24, "mean_absolute_difference_as_percent_of_the_mean_size": 18.8, "mean_absolute_difference_in_changes_between_members_as_percent_of_their_mean_size": 0.0}, "rev-vdW-DF2 against r²SCAN+rVV10": {"on_each_member's_sign": {"agree": 2, "disagree": 0}, "on_each_pair's_order": {"agree": 1, "disagree": 0}, "mean_difference": -0.045, "mean_absolute_difference_as_percent_of_the_mean_size": 3.5, "mean_absolute_difference_in_changes_between_members_as_percent_of_their_mean_size": 8.3}, "HSE06 against r²SCAN+rVV10": {"on_each_member's_sign": {"agree": 2, "disagree": 0}, "on_each_pair's_order": {"agree": 1, "disagree": 0}, "mean_difference": 0.235, "mean_absolute_difference_as_percent_of_the_mean_size": 18.4, "mean_absolute_difference_in_changes_between_members_as_percent_of_their_mean_size": 41.7}}}, {"quantity": "the rise of the vacuum level over the slab's inside, in eV", "methods_and_checks": ["r²SCAN+rVV10, on the lowest structures that a search on learned potentials and DFT's relaxations found. A mean or a change counts from the starting surface. RPBE, rev-vdW-DF2 and HSE06 are single points on the r²SCAN+rVV10 structures and lattice, and of those only rev-vdW-DF2 has dispersion. The cell keeps the untreated lattice, so a modified layer can be strained. Energies have no zero-point, thermal or spin–orbit terms, and none is a barrier. These values haven't been checked against measurements."], "members": [{"member": "a monolayer of MoS₂, at 8.6 per nm²", "r²SCAN+rVV10": 1.04, "RPBE": 0.98, "rev-vdW-DF2": 1.01, "HSE06": 1.17}, {"member": "a monolayer of WS₂, at 8.6 per nm²", "r²SCAN+rVV10": 0.94, "RPBE": 0.88, "rev-vdW-DF2": 0.92, "HSE06": 1.03}], "agreement": {"margin": 0.03, "all methods": {"on_each_member's_sign": {"agree": 2, "disagree": 0}, "on_each_pair's_order": {"agree": 1, "disagree": 0}}, "RPBE against r²SCAN+rVV10": {"on_each_member's_sign": {"agree": 2, "disagree": 0}, "on_each_pair's_order": {"agree": 1, "disagree": 0}, "mean_difference": -0.06, "mean_absolute_difference_as_percent_of_the_mean_size": 6.1, "mean_absolute_difference_in_changes_between_members_as_percent_of_their_mean_size": 0.0}, "rev-vdW-DF2 against r²SCAN+rVV10": {"on_each_member's_sign": {"agree": 2, "disagree": 0}, "on_each_pair's_order": {"agree": 1, "disagree": 0}, "mean_difference": -0.025, "mean_absolute_difference_as_percent_of_the_mean_size": 2.5, "mean_absolute_difference_in_changes_between_members_as_percent_of_their_mean_size": 10.0}, "HSE06 against r²SCAN+rVV10": {"on_each_member's_sign": {"agree": 2, "disagree": 0}, "on_each_pair's_order": {"agree": 1, "disagree": 0}, "mean_difference": 0.11, "mean_absolute_difference_as_percent_of_the_mean_size": 11.1, "mean_absolute_difference_in_changes_between_members_as_percent_of_their_mean_size": 40.0}}}]}